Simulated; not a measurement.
{"formula": "Co4Ni3", "space_group": "Immm", "property": "surface energy and work function", "of": {"face": "(0 0 1)", "terminations": ["Ni, with Co at 1.21 Å, Ni at 2.43 Å, Co at 3.65 Å and Ni at 4.86 Å beneath it as cut", "Co, with Co at 1.23 Å beneath it as cut"]}, "method": {"name": "r²SCAN on a slab", "program": "dft", "known_error": "In our r²SCAN tests on four faces of Fe and Ni, work functions were 0.25 to 1.0 eV too low, and Fe's mean surface energy matched measurement; other magnets' are untested."}, "notes": ["The slab was started in the crystal's magnetic order, and no other was tried at the face.", "The surface stress is rough: in our test on one face of a metal, it went from 0.8 to 1.9 N/m with the mesh and the thickness.", "The moments are sizes, for each element's outermost atoms, however deep those lie. Each is within a sphere whose radius is about 0.4 of its atom's shortest bond, so a change in that bond at the face changes the value by that alone.", "The cut breaks 57.4 Co–Ni (2.46 to 2.49 Å) and 11.5 Co–Co (2.43 Å) bonds per nm², for the two new faces together.", "The slab's two sides differ, so its energy and stress are their means, and any pair of numbers is in the order of the terminations.", "The slab is bare and stoichiometric. A learned potential (PET-OMat) chose its cut and starting positions, from which r²SCAN relaxed it, with its middle held. A reconstruction may have been missed, and no other thickness was tried.", "The remaining notes are on the crystal's structure and ground state.", "r²SCAN puts the magnetic metals Cr, Fe and Co too low in energy beside many of their compounds, so one that has been made can seem unstable, most of all where that element is among its competing phases.", "r²SCAN can give a metal moments that are too large, or that the real one lacks, and can choose the wrong order."], "structure": {"cell": {"a": 2.423, "b": 3.598, "c": 17.09}, "sites": [["Co", "4i", 0, 0, 0.286], ["Co", "4i", 0, 0, 0.4284], ["Ni", "2a", 0, 0, 0], ["Ni", "4i", 0, 0, 0.1423]], "relaxed_in": "r²SCAN", "starting_structure": "a calculated one from the Alexandria database", "slab": {"atoms": 14, "thickness_A": 17.1, "surface_cell": {"a": 2.42, "b": 3.6, "gamma": 90.0}}}, "values": {"mean_surface_energy_J_per_m2": 2.63, "work_function_eV": [4.41, 4.44], "mean_tensile_surface_stress_averaged_over_directions_N_per_m": 1.5, "outer_atoms_move_out_from_slab_middle_A": [{"Ni": -0.09}, {"Co": -0.14}], "moment_within_spheres_of_topmost_atoms_μB": [{"Ni": 0.95, "Co": 2.0}, {"Ni": 0.8, "Co": 2.05}], "their_moment_within_spheres_in_the_crystal_μB": [{"Ni": 0.77, "Co": 2.0}, {"Ni": 0.77, "Co": 1.98}]}, "ground_state": {"method": "r²SCAN", "program": "dft", "energy_above_hull_meV_per_atom": 23, "magnetic_order": "ferromagnetic"}, "notes_on_the_results": {"notes": ["Another cut of this face gives 2.66 J/m², as the mean of its two sides.", "Another cut of this face gives 2.66 J/m²."]}, "run_times": {"this_property": ["The learned potential PET-OMat, first guess at the structure, which DFT may not use (7 atoms): 8 s on 4 vCPUs (AMD EPYC).", "The learned potential PET-OMat, screening and relaxations of candidate slabs, 3 runs (at most 96 atoms): from 38 s (1 face) to 1.9 min (14 faces) on 16 vCPUs (AMD EPYC), summing to 3.3 min.", "r²SCAN relaxation in a fixed cell, 6 runs (spin-polarised, cell with vacuum): from 72 s (28 atoms, 90 k-points, 4 steps) to 7.8 min (21 atoms, 75 k-points, 4 steps) on 16 vCPUs (Intel Xeon), summing to 25 min.", "r²SCAN single point, 11 runs (spin-polarised): from 57 s (14 atoms, 1,748 k-points) to 7.9 min (42 atoms, 92 k-points, cell with vacuum) on 16 vCPUs, summing to 38 min.", "Together these used 18 vCPU-hours.", "These runs were for 6 cuts of its faces together."]}}